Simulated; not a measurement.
{"formula": "RbTlGeOSeS", "space_group": "C2/m", "property": "orbital make-up of the electronic states", "method": {"name": "r²SCAN+rVV10, with Löwdin's projections of the states", "program": "our DFT code", "known_error": "In our tests on 61 crystals, our DFT code and VASP agreed within 0.05 eV on a centre and 1 point on a share nine times in ten, but another choice of orbitals often changes a share by 10 to 60% of itself, and typically moves a centre by 0.1 eV, or by 0.3 for an early metal's d and 0.7 for a metal's p."}, "notes": ["Our DFT code projects the states on free atoms' orbitals, made orthogonal by Löwdin's method, and our own script averages over energy, so counts and shares are approximate.", "A shell's centre is the mean energy of the middle 80% of its filled states, over all its element's atoms, and its marks are the means around their 10% and 90% points. Its count includes its share of the bonds, so a formally empty shell has one too.", "What a shell has below the lowest energy that is counted, as in the 2s bands of N, O and F, is left out, so its count can be short.", "Energies are from the valence-band top, and states are counted down to −12 eV, or −17 for Rb 4p, Tl 6s and Ge 4s. A shell may have gaps between its marks, so its centre is a mean and needn't be a level. Weight in a distant band can pull a mark far out, and the centre too.", "The shares of the highest filled and the lowest empty state are means over any states that are degenerate with them. Those within 0.3 eV can differ, since a flatter band nearby can outweigh that state.", "The rest of the states lies in shells that aren't named, such as most elements' outer s, or in no orbital, as between the atoms. Most metals' empty p shells aren't projected on, so their neighbours' counts and shares take in part of that weight.", "These states are calculated without spin–orbit coupling, which would split Rb 4p, Se 4p and Tl 6p.", "The remaining notes are on the crystal's structure and ground state.", "The gap in r²SCAN+rVV10 is typically 20 to 30% too narrow, by our tests."], "values": {"filled_shells": {"Rb 4p": {"electrons_per_atom": 6.0, "centre_eV": -10.62, "lower_mark_eV": -10.8, "upper_mark_eV": -10.5}, "Tl 6s": {"electrons_per_atom": 1.9, "centre_eV": -4.25, "lower_mark_eV": -5.8, "upper_mark_eV": -0.6}, "Tl 6p": {"electrons_per_atom": 0.8, "centre_eV": -2.08, "lower_mark_eV": -5.4, "upper_mark_eV": -0.8}, "Ge 4s": {"electrons_per_atom": 0.9, "centre_eV": -9.14, "lower_mark_eV": -13.4, "upper_mark_eV": -5.7}, "Ge 4p": {"electrons_per_atom": 1.3, "centre_eV": -4.41, "lower_mark_eV": -5.9, "upper_mark_eV": -2.2}, "O 2p": {"electrons_per_atom": 5.0, "centre_eV": -4.01, "lower_mark_eV": -7.2, "upper_mark_eV": -2.1}, "Se 4p": {"electrons_per_atom": 4.5, "centre_eV": -1.82, "lower_mark_eV": -4.8, "upper_mark_eV": -0.5}, "S 3p": {"electrons_per_atom": 4.7, "centre_eV": -2.17, "lower_mark_eV": -5.3, "upper_mark_eV": -1.1}}, "shares_within_0.3_eV_of_the_valence_band_top_percent": {"Se 4p": 64, "Tl 6s": 21, "S 3p": 5, "Tl 6p": 5, "O 2p": 2, "Ge 4p": 1, "the rest": 3}, "shares_within_0.3_eV_of_the_conduction_band_bottom_percent": {"Tl 6p": 26, "Ge 4s": 22, "Se 4p": 18, "S 3p": 9, "Ge 4p": 5, "O 2p": 3, "Tl 6s": 1, "the rest": 15}, "shares_of_the_highest_filled_state_percent": {"Se 4p": 65, "Tl 6s": 21, "S 3p": 6, "Tl 6p": 2, "Ge 4p": 2, "O 2p": 2, "the rest": 2}, "shares_of_the_lowest_empty_state_percent": {"Tl 6p": 26, "Ge 4s": 24, "Se 4p": 18, "S 3p": 8, "Ge 4p": 7, "O 2p": 3, "the rest": 14}}, "structure": {"cell": {"a": 12.86, "b": 6.579, "c": 9.655, "beta": 128.9}, "sites": [["Rb", "4i", 0.2196, 0, 0.1186], ["Tl", "4i", 0.0963, 0, 0.3812], ["Ge", "4i", 0.3988, 0, 0.827], ["O", "4g", 0, 0.3065, 0], ["Se", "4i", 0.4208, 0, 0.6095], ["S", "4i", 0.1986, 0, 0.7457]], "relaxed_in": "r²SCAN+rVV10", "starting_structure": "a calculated one from the Open Quantum Materials Database"}, "ground_state": {"method": "r²SCAN+rVV10", "program": "our DFT code", "energy_above_hull_meV_per_atom": 30, "magnetic_order": "none"}, "notes_on_the_results": {"notes": ["The highest energy at which Rb 4p holds most of the states is −10.41 eV, and the next band begins 2.05 eV above that.", "The remaining notes are on the crystal's structure and ground state.", "The crystal's relaxation began in space group P-1 with 12 atoms in the primitive cell, and ended within 0.03 Å of the higher symmetry of space group C2/m."]}, "run_times": {"this_property": ["Our DFT code, r²SCAN+rVV10 single point with density of states (12 atoms, 80 k-points, 720-point k-mesh for the density of states): 59 s on 16 vCPUs (Intel Xeon)."]}}